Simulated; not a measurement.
{"formula": "YZrNi10", "space_group": "Pmmm", "property": "plasma frequency and Fermi velocity", "method": {"name": "r²SCAN", "program": "The DFT code and BoltzTraP2 26.3.1", "known_error": "In our tests on 28 metals, its plasma frequencies missed the measured ones by 13% in the median and were mostly too high, most of all in the magnets Fe and FeSn, at 1.7 and 2.6 times the measured."}, "notes": ["BoltzTraP2 interpolated the bands from 1500 irreducible k-points. The sums over the Fermi surface are at 300 K, without spin–orbit coupling. The plasma frequency is Drude's, unscreened. All electrons are taken to have one mean free path λ, which isn't calculated. Correlations that make electrons heavier are left out.", "These are the figures of the magnetic order that is given, and can change much with that order."], "caution": "The crystal's structure or ground state is in some doubt; see the notes after the results.", "values": {"plasma_frequency_eV": 3.85, "rms_fermi_velocity_1e5_m_per_s": 3.26, "resistivity_times_mean_free_path_1e-16_ohm_m2": 12.4, "lowest_plasma_frequency_eV": 3.43, "highest_plasma_frequency_eV": 4.27, "resistivity_times_mean_free_path_along_best_axis_1e-16_ohm_m2": 10.1, "resistivity_times_mean_free_path_along_worst_axis_1e-16_ohm_m2": 15.2, "spin_polarisation_of_current_percent": 14}, "structure": {"cell": {"a": 3.916, "b": 4.767, "c": 8.269}, "sites": [["Y", "1a", 0, 0, 0], ["Zr", "1g", 0, 0.5, 0.5], ["Ni", "1d", 0.5, 0, 0.5], ["Ni", "1f", 0.5, 0.5, 0], ["Ni", "2q", 0, 0, 0.3399], ["Ni", "2r", 0, 0.5, 0.175], ["Ni", "4v", 0.5, 0.2533, 0.2559]], "relaxed_in": "r²SCAN", "starting_structure": "a calculated one, made by putting other elements into a structure from the Materials Project or the Crystallography Open Database and relaxing it with the learned potential PET-OMat"}, "ground_state": {"method": "r²SCAN", "program": "dft", "energy_above_hull_meV_per_atom": 15, "magnetic_order": "ferromagnetic"}, "notes_on_the_results": {"notes": ["The plasma frequency is 4.27 eV along a, 3.82 along b and 3.43 along c, with a root mean square of 3.85.", "The resistivity times λ is 10.1 × 10⁻¹⁶ Ω m² along a, 12.8 along b and 15.2 along c, with a harmonic mean of 12.4.", "The mean plasma frequency is 2.90 eV for the majority spin and 2.53 eV for the minority spin, which add in squares. In these sums the two spins have 0.19 and 0.49 states per eV and atom, with root-mean-square velocities of 4.65 and 2.53 × 10⁵ m/s. With one relaxation time, the current's spin polarisation is 14%, in favour of the majority spin.", "The remaining notes are on the crystal's structure and ground state.", "DFT often gives a metal weak moments that the real one lacks, so this one's may not be real."]}, "run_times": {"this_property": ["r²SCAN single point with band energies, 12 runs (12 atoms, 576 k-points, spin-polarised): from 24 s (bands at 300 k-points) to 53 s (bands at 320 k-points) on 16 vCPUs (AMD EPYC), summing to 7.2 min.", "BoltzTraP2, band interpolation and Boltzmann transport, 4 runs (12 atoms): from 7 s (24 bands, 92 irreducible k-points) to 21 s (24 bands, 1,500 irreducible k-points) on 4 vCPUs (AMD EPYC), summing to 43 s.", "Together these used 2.0 vCPU-hours."]}}